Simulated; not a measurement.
{"formula": "CaLaAgGe", "space_group": "F-43m", "property": "orbital make-up of the electronic states", "method": {"name": "r²SCAN, with Löwdin's projections of the states", "program": "our DFT code", "known_error": "In our tests on 61 crystals, our DFT code and VASP agreed within 0.05 eV on a centre and 1 point on a share nine times in ten, but another choice of orbitals often changes a share by 10 to 60% of itself, and typically moves a centre by 0.1 eV, or by 0.3 for an early metal's d and 0.7 for a metal's p."}, "notes": ["Our DFT code projects the states on free atoms' orbitals, made orthogonal by Löwdin's method, and our own script averages over energy, so counts and shares are approximate.", "A shell's centre is the mean energy of the middle 80% of its filled states, over all its element's atoms, and its marks are the means around their 10% and 90% points. Its count includes its share of the bonds, so a formally empty shell has one too.", "Energies are from the Fermi level, and states are counted down to −12 eV, or −17 for La 5d, Ge 4s and Ge 4p. A shell may have gaps between its marks, so its centre is a mean and needn't be a level. Weight in a distant band can pull a mark far out, and the centre too.", "Densities of states are of both spins, and are converged to about 5%, except beside narrow peaks and in dips. Those at the Fermi level are averaged over about 0.1 eV, so beside a steep edge they take in its tail.", "The rest of the states lies in shells that aren't named, such as most elements' outer s, or in no orbital, as between the atoms. Most metals' empty p shells aren't projected on, so their neighbours' counts and shares take in part of that weight.", "The empty d shell of Ca is projected on for the shares, and not for the counts.", "The d shells of Ca and La are wide enough to take in part of the neighbours' states, so their weight in the filled states and at the Fermi level can be too high.", "The f shell of La is empty in the free atom, so its count is mixed in from other states, and its weight in the filled states and at the Fermi level depends much on the projection."], "structure": {"cell": {"a": 7.434}, "sites": [["Ca", "4a", 0, 0, 0], ["La", "4b", 0.5, 0.5, 0.5], ["Ag", "4c", 0.25, 0.25, 0.25], ["Ge", "4d", 0.75, 0.75, 0.75]], "relaxed_in": "r²SCAN", "starting_structure": "a calculated one from the Alexandria database"}, "values": {"filled_shells": {"La 5d": {"electrons_per_atom": 2.4, "centre_eV": -2.47, "lower_mark_eV": -6.5, "upper_mark_eV": -0.8}, "La 4f": {"electrons_per_atom": 0.2, "centre_eV": -1.55, "lower_mark_eV": -5.1, "upper_mark_eV": -0.2}, "Ag 4d": {"electrons_per_atom": 9.8, "centre_eV": -5.33, "lower_mark_eV": -5.5, "upper_mark_eV": -5.2}, "Ge 4s": {"electrons_per_atom": 1.5, "centre_eV": -8.31, "lower_mark_eV": -8.6, "upper_mark_eV": -6.4}, "Ge 4p": {"electrons_per_atom": 3.4, "centre_eV": -1.97, "lower_mark_eV": -3.8, "upper_mark_eV": -1.0}}, "states_at_the_fermi_level_per_eV_per_atom": 0.3, "mean_states_per_eV_per_atom_in_ranges_from_the_fermi_level": {"−1.5 to 0 eV": 0.38, "−0.3 to 0 eV": 0.19, "0 to 0.3 eV": 0.52, "0 to 1.5 eV": 1.03}, "shares_at_the_fermi_level_percent": {"La 5d": 44, "Ca 3d": 16, "Ge 4p": 13, "La 4f": 8, "Ge 4s": 2, "Ag 4d": 2, "the rest": 15}, "states_at_the_fermi_level_per_eV_per_atom_of_its_element": {"Ca 3d": 0.19, "La 5d": 0.53, "La 4f": 0.1, "Ag 4d": 0.018, "Ge 4s": 0.028, "Ge 4p": 0.15}}, "ground_state": {"method": "r²SCAN", "program": "our DFT code", "energy_above_hull_meV_per_atom": 65, "magnetic_order": "none"}, "notes_on_the_results": {"notes": ["Within 1.5 eV of the Fermi level the density of states, per eV and atom and averaged over about 0.1 eV, is highest (2.46) at the upper end of that range. Within 1.5 eV of the Fermi level it is lowest (0.18) at −0.15 eV."]}, "run_times": {"this_property": ["Our DFT code, r²SCAN single point with density of states, 2 runs (4 atoms, 8×8×8 k-mesh, 15×15×15 k-mesh for the density of states): 23 s each on 4 vCPUs (AMD EPYC).", "Of these, the runs added for the analysis of the shells (methods run: r²SCAN) used 92 vCPU-seconds.", "Of these, the runs added for the analysis of the Fermi level (methods run: r²SCAN) used 92 vCPU-seconds.", "A calculation may also rest on runs that weren't added for it."]}}